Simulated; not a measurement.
{"formula": "Pt3SnBi2", "space_group": "Cmcm", "property": "optical response and colour of a metal", "method": {"name": "r²SCAN", "program": "dft", "known_error": "In our tests on 21 metals, its reflectance near 633 nm missed the measured one by 4 percentage points in the median, but by 19 to 28 in copper, TiN and AuAl₂, and in an earlier test by 38 in VN."}, "notes": ["The spectrum is that of independent particles, without local fields or spin–orbit coupling. The free electrons' damping isn't calculated, but taken as 0.1 eV. The transitions between bands are smeared by 0.1 eV, and their lifetimes, which would smooth peaks and dips, are left out.", "A reflectance is a flat surface's at normal incidence, and the colour is that of its mirror reflection in daylight. They and ε are means over polarisations. The film is free-standing and has that mean ε, and the sunlight is AM1.5G. The sphere is far smaller than the wavelength, and a value for a range is a mean over photon energy.", "The lowest plasmon is taken as the first energy at which ε₁ rises through zero with an ε₂ under 2, or under 5 if that zero is sharp. The strongest peak of energy loss can lie far higher. Over 8 eV ε₁ often grazes zero, so the plasmon can be many eV wide, and another zero could have counted. Its energy hasn't been tested against measurement."], "structure": {"cell": {"a": 12.929, "b": 7.416, "c": 5.543}, "sites": [["Pt", "4a", 0, 0, 0], ["Pt", "8e", 0.3455, 0, 0], ["Sn", "4c", 0, 0.3291, 0.25], ["Bi", "8g", 0.1686, 0.835, 0.25]], "relaxed_in": "r²SCAN", "starting_structure": "a calculated one from the Alexandria database"}, "values": {"unscreened_plasma_energy_of_free_electrons_eV": 4.9, "polarisation_of_plasmon_and_onset": "none, as they are those of the mean ε", "lowest_plasmon_eV": 13.59, "interband_onset_eV": null, "reflectance_percent": {"450 nm": 59, "550 nm": 68, "633 nm": 72, "650 nm": 72}, "permittivity_at_633_nm": {"ε1": -16, "ε2": 19}, "interband_ε2": {"0.5 eV": 130, "0.75 eV": 84, "1 eV": 60, "1.25 eV": 41, "1.5 eV": 30, "2 eV": 18, "3 eV": 9.9, "5 eV": 7.3}, "plasmonic_quality_−ε1/ε2_at_633_nm": 0.84, "colour_CIELAB": {"L*": 86, "a*": 0, "b*": 8, "C*": 8}, "sunlight_absorbed_by_an_opaque_piece_percent": 28, "daylight_through_a_10_nm_film_percent": 25, "width_of_hyperbolic_range_eV": 0.0, "absorption_of_a_small_sphere_in_water_um2_per_um3": {"400 to 700 nm": 18, "700 to 1350 nm": 3.1}, "mean_interband_ε2_from_800_to_2500_nm": 65}, "ground_state": {"method": "r²SCAN", "program": "dft", "energy_above_hull_meV_per_atom": 16, "magnetic_order": "none"}, "notes_on_the_results": {"notes": ["With the transitions between bands, the lowest plasmon lies at 13.59 eV, where the mean ε₁ rises through zero and ε₂, with the free electrons' part, is 1.5.", "The mean ε₂ of the transitions between bands is already over 1 at 0.3 eV, the lowest energy that is looked at, so no onset is given. A clear window, in which it stays under 1 just above the plasmon, is looked for only where the plasmon lies under 5 eV.", "At 633 nm, by axis, ε is −20 + 19i along a, −18 + 20i along b and −10 + 18i along c. Depending on the polarisation, it reflects 76% along a, 74% along b and 65% along c, a contrast of 11 points.", "The absorption of a small sphere of it in water has no strong, clear peak between 0.5 and 5 eV, but rises to 74 μm² per μm³ by 5 eV. The sphere's plasmon needs ε₁ near −3.5 and a small ε₂.", "From 3.41 eV to 4.29 eV, ε₁ is negative for one polarisation and positive for another, and that is the widest of several such stretches. But to count as hyperbolic it has to be larger in size than ε₂ in both, and no such range is 0.05 eV wide. Within that stretch it comes nearest at 3.80 eV, where ε is −3.6 + 8.3i along a, −4.3 + 8.6i along b and 1.7 + 9.4i along c."]}, "run_times": {"this_property": ["r²SCAN single point with independent-particle optics (12 atoms, 252 k-points, 126-point k-mesh for the optics, 205 bands, k·p interpolation between the k-points): 3.5 min on 4 vCPUs (Intel Xeon 6975P-C)."]}}